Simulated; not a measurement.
{"formula": "Cs2MgBr3Cl", "space_group": "Immm", "property": "effective masses", "method": {"name": "r²SCAN+rVV10 without spin–orbit coupling or phonons, as the bare bands' conductivity masses, averaged over each edge's carriers at 300 K", "program": "The DFT code and BoltzTraP2 26.3.1", "known_error": "We have no test on bands as narrow as its holes', whose masses depend strongly on the functional, and whose real carriers often hop as small polarons, while in our tests the electrons' masses of 12 semiconductors were 8% off HSE06's."}, "notes": ["A carrier's mass is the harmonic mean over directions.", "The distance to the next band is the least at one k-point, among the states within 0.1 eV of the edge.", "Coordinates of k are in the reciprocal axes of the conventional cell.", "The remaining notes are on the crystal's structure and ground state.", "The gap of a halide in r²SCAN+rVV10 is typically 25 to 35% too narrow, by our tests."], "caution": "Some of these results are doubtful; see the notes after them.", "structure": {"cell": {"a": 5.085, "b": 5.358, "c": 17.598}, "sites": [["Cs", "4i", 0, 0, 0.357], ["Mg", "2a", 0, 0, 0], ["Br", "2d", 0.5, 0, 0.5], ["Br", "4i", 0, 0, 0.1522], ["Cl", "2b", 0, 0.5, 0.5]], "relaxed_in": "r²SCAN+rVV10", "starting_structure": "a calculated one from the Alexandria database"}, "values": {"electron_mass_mₑ": 0.39, "electron_masses_by_direction_mₑ": {"along b": 0.36, "along a": 0.39, "along c": 0.43}, "electron_density_of_states_mass_mₑ": 0.38, "effective_density_of_conduction_states_at_300_K_per_cm3": 6e+18, "conduction_bottom_at": "Γ", "distance_to_the_next_conduction_band_eV": 0.94, "hole_mass_mₑ": 7.7, "hole_masses_by_direction_mₑ": {"along b": 4.2, "along a": 12, "along c": 15}, "hole_density_of_states_mass_mₑ": 14, "effective_density_of_valence_states_at_300_K_per_cm3": 1.3e+21, "valence_top_at": "zone-boundary point k = (0.5, 0.5, 0)", "distance_to_the_next_valence_band_eV": 0.03}, "ground_state": {"method": "r²SCAN+rVV10", "program": "dft", "energy_above_hull_meV_per_atom": 11, "magnetic_order": "none"}, "notes_on_the_results": {"notes": ["HSE06 puts the valence top at zone-boundary point k = (0, 0.5, 0.5), so the holes' masses may differ from these."]}, "run_times": {"this_property": ["r²SCAN+rVV10 single point with band energies, 2 runs (7 atoms, 36 k-points): 19 s (bands at 35 k-points) and 22 s (bands at 48 k-points) on 4 vCPUs (Intel Xeon).", "r²SCAN+rVV10 single point with band energies, 4 runs (7 atoms, 36 k-points): from 7 s (bands at 320 k-points) to 11 s (bands at 281 k-points) on 16 vCPUs, summing to 38 s.", "BoltzTraP2, band interpolation and Boltzmann transport (7 atoms, 6 bands, 583 irreducible k-points): 17 s on 4 vCPUs (Intel Xeon).", "Together these used 14 vCPU-minutes."]}}